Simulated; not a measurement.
{"formula": "Ag7PSe6", "space_group": "P2_13", "property": "elastic stiffness", "method": {"name": "r²SCAN, from the stresses under strains of about 1% with the atoms relaxed, at 0 K", "program": "dft", "known_error": "In our tests of r²SCAN on semiconductors and insulators without moments, the bulk modulus was typically 6% from the measured one (167 crystals), and the shear modulus 4%, mostly too high (57)."}, "notes": ["The constants are the independent ones, in Voigt's notation.", "The first three moduli are a polycrystal's, as Hill's means of Reuss's and Voigt's bounds, and they give the sound speeds and the Debye temperature. The hydrostatic bulk modulus is a single crystal's, in the limit of zero pressure. The minimum conductivity is Cahill's estimate of what vibrations alone would carry in the same solid fully disordered, at high temperature, and isn't the crystal's.", "An elastically stable crystal can still have unstable vibrations.", "The remaining notes are on the crystal's structure and ground state.", "r²SCAN puts Cu's and Ag's filled d levels too high, so such a compound's gap is typically 0.6 to 1.1 eV too narrow, and can close."], "structure": {"cell": {"a": 10.831}, "sites": [["Ag", "4a", 0.3432, 0.3432, 0.3432], ["Ag", "12b", 0.0166, 0.2797, 0.0111], ["Ag", "12b", 0.0707, 0.8916, 0.7261], ["P", "4a", 0.747, 0.747, 0.747], ["Se", "4a", 0.2096, 0.2096, 0.2096], ["Se", "4a", 0.4782, 0.4782, 0.4782], ["Se", "4a", 0.867, 0.867, 0.867], ["Se", "12b", 0.1306, 0.1206, 0.8585]], "relaxed_in": "r²SCAN", "starting_structure": "a measured one from the Crystallography Open Database"}, "values": {"bulk_modulus_GPa": 42.4, "shear_modulus_GPa": 13.4, "young_modulus_GPa": 36.4, "poisson_ratio": 0.36, "elastically_stable": true, "elastic_constants_GPa": {"C11": 57.4, "C12": 34.9, "C44": 15.1}, "density_g_per_cm3": 6.59, "hydrostatic_bulk_modulus_GPa": 42.4, "bulk_modulus_bounds_GPa": [42.4, 42.4], "shear_modulus_bounds_GPa": [13.3, 13.6], "universal_anisotropy_index": 0.1, "bulk_over_shear_modulus": 3.16, "young_moduli_along_x_y_z_GPa": [31.0, 31.0, 31.0], "linear_compressibilities_along_x_y_z_per_TPa": [7.86, 7.86, 7.86], "longitudinal_sound_speed_km_per_s": 3.03, "transverse_sound_speed_km_per_s": 1.43, "mean_sound_speed_km_per_s": 1.61, "debye_temperature_K": 169, "minimum_lattice_thermal_conductivity_W_per_m_K": 0.41}, "ground_state": {"method": "r²SCAN", "program": "dft", "energy_above_hull_meV_per_atom": 0, "magnetic_order": "none"}, "run_times": {"this_property": ["r²SCAN relaxation in a fixed cell for the elastic constants (56 atoms, 54 k-points, 5 steps): 13 s on one H100 GPU.", "r²SCAN relaxation in a fixed cell for the elastic constants, 2 runs (56 atoms, 54 k-points): 58 s (3 steps) and 4.2 min (5 steps) on 16 vCPUs.", "r²SCAN single point for the elastic constants (56 atoms, 54 k-points): 3.8 min on 4 vCPUs (Intel Xeon Platinum 8124M).", "Together these used 99 vCPU-minutes and 13 s of an H100."]}}